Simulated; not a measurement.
{"formula": "C18H13Br3N2O", "space_group": "P-1", "property": "Bader charges", "method": {"name": "r²SCAN+rVV10, with Bader's analysis of the density", "program": "our DFT code", "known_error": "In our tests on over 100 crystals, our DFT code's and VASP's mean charges of an element differed by 0.01 e in the median, and by about 0.3 e at most, in perchlorates, where our DFT code's match a calculation with all the electrons."}, "notes": ["Sites are numbered by element in the order of the structure's list, and are given only where an element's atoms differ by 0.05 e or more.", "A Bader charge is not an oxidation state: in a salt it's usually smaller, and in an alloy it also counts how the atoms share the space.", "Our own script averages the atoms' charges, and gives any maximum of the density on a bond between two like atoms of a non-metal or metalloid to those atoms.", "The remaining notes are on the crystal's structure and ground state.", "In a crystal of molecules, the gap in r²SCAN+rVV10 was typically 35 to 45% narrower than by G₀W₀ in our tests."], "values": {"mean_charges_e": {"C": 0.16, "H": 0.09, "O": -1.22, "N": -1.21, "Br": -0.13}, "charges_of_unlike_sites_e": {"C1": -0.06, "C2": 0.0, "C3": -0.03, "C4": 0.35, "C5": -0.01, "C6": -0.03, "C7": -0.02, "C8": -0.02, "C9": 0.02, "C10": 0.67, "C11": -0.02, "C12": -0.01, "C13": -0.05, "C14": 1.51, "C15": -0.06, "C16": 0.73, "C17": -0.04, "C18": -0.04, "H1": 0.1, "H2": 0.11, "H3": 0.06, "H4": 0.11, "H5": 0.09, "H6": 0.05, "H7": 0.12, "H8": 0.09, "H9": 0.07, "H10": 0.06, "H11": 0.06, "H12": 0.09, "H13": 0.11, "N1": -1.27, "N2": -1.14, "Br1": -0.17, "Br2": -0.12, "Br3": -0.11}, "mean_basin_volumes_Å3": {"C": 9.6, "H": 6.4, "O": 18.2, "N": 13.2, "Br": 35.4}}, "structure": {"cell": {"a": 8.115, "b": 10.159, "c": 10.713, "alpha": 74.7, "beta": 87.7, "gamma": 81.39}, "sites": [["C", "2i", 0.0114, 0.2853, 0.2119], ["C", "2i", 0.0218, 0.791, 0.5511], ["C", "2i", 0.0512, 0.845, 0.1291], ["C", "2i", 0.0743, 0.6012, 0.1457], ["C", "2i", 0.0746, 0.7735, 0.6854], ["C", "2i", 0.089, 0.3994, 0.8137], ["C", "2i", 0.1186, 0.1509, 0.8343], ["C", "2i", 0.1461, 0.7246, 0.1195], ["C", "2i", 0.158, 0.2256, 0.4623], ["C", "2i", 0.173, 0.3404, 0.2189], ["C", "2i", 0.1883, 0.2767, 0.8023], ["C", "2i", 0.2055, 0.3453, 0.3575], ["C", "2i", 0.2215, 0.0275, 0.8282], ["C", "2i", 0.2906, 0.474, 0.0356], ["C", "2i", 0.3571, 0.2747, 0.7627], ["C", "2i", 0.3641, 0.3257, 0.0676], ["C", "2i", 0.3855, 0.0281, 0.791], ["C", "2i", 0.4533, 0.1529, 0.7574], ["H", "2i", 0.0322, 0.7031, 0.8854], ["H", "2i", 0.0527, 0.885, 0.4848], ["H", "2i", 0.1067, 0.9393, 0.1091], ["H", "2i", 0.1274, 0.4373, 0.3728], ["H", "2i", 0.1451, 0.493, 0.7926], ["H", "2i", 0.1681, 0.9322, 0.8541], ["H", "2i", 0.1838, 0.2371, 0.5575], ["H", "2i", 0.1917, 0.8077, 0.698], ["H", "2i", 0.2761, 0.7224, 0.0924], ["H", "2i", 0.4089, 0.3709, 0.7368], ["H", "2i", 0.4177, 0.8476, 0.2737], ["H", "2i", 0.4641, 0.9338, 0.7853], ["H", "2i", 0.4606, 0.2839, 0.0102], ["O", "2i", 0.3228, 0.5685, 0.9454], ["N", "2i", 0.1726, 0.4794, 0.1306], ["N", "2i", 0.3027, 0.2522, 0.1686], ["Br", "2i", 0.1705, 0.6471, 0.4829], ["Br", "2i", 0.2934, 0.0485, 0.4581], ["Br", "2i", 0.4326, 0.3767, 0.3803]], "relaxed_in": "r²SCAN+rVV10", "starting_structure": "a measured one from the Crystallography Open Database"}, "ground_state": {"method": "r²SCAN+rVV10", "program": "our DFT code", "energy_above_hull_meV_per_atom": 307, "magnetic_order": "none"}, "notes_on_the_results": {"notes": ["The basins leave out 3% of the cell, where the density is under 0.001 electrons per bohr³.", "The remaining notes are on the crystal's structure and ground state.", "Its volume ends 5% smaller than in the measured structure from which it began. The calculation leaves out thermal and zero-point expansion."]}, "run_times": {"this_property": ["Our DFT code, r²SCAN+rVV10 single point with Bader charges (74 atoms, 54 k-points): 64 s on 16 vCPUs (Intel Xeon)."]}}